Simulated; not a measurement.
{"material": "In₂Se₃-tet on SnSe₂", "family": "stacked monolayers of unlike semiconductors", "design": {"first": "SnSe2", "second": "In2Se3-tet"}, "what": "The band offsets of one monolayer on another. The barrier for an electron is the second sheet's conduction edge less the first's, and for a hole the first's valence edge less the second's. Where a sheet's two faces are of different elements, the one named last faces the other sheet. A polar sheet's free structure may be given either way up. No sheet's stability was tested. Structures are Cartesian, in Å.", "method": "Each free sheet is relaxed in r²SCAN+rVV10 within its structure type, after a rough relaxation in PBEsol. Its band edges against the vacuum are HSE06's, with r²SCAN's shift by spin–orbit coupling. A slightly strained common cell, relaxed in r²SCAN+rVV10, adds the dipole that joining makes. It stands for a twisted or incommensurate stack, on which the spacing and binding depend. The sheets' mixing of states and screening of each other are left out, as are excitons, and an alloy is one ordered cell. All is in VASP, without spin polarisation.", "check_against_measurements": {"summary": "No barrier for electrons was scored against a measurement in this family. Five between dichalcogenides of Mo, W or Pt were missed by 0.07 eV on average (Baranowski 2017, Li 2021, Catanzaro 2023, Zhao 2024, Zhang 2025). The one that was found for another sheet, from MoS₂ into BN, is converted from two measurements for holes that disagree (Xing 2020, Huberich 2026), and the calculation is 1.3 eV under their mean. The barrier for holes failed its check, mostly through doubtful measurements that it missed by up to 2.8 eV, as from WSe₂ into SnS₂ (Zribi 2019). It was 0.4 to 0.5 eV too small into BN from three dichalcogenides (Ulstrup 2019, Sushko 2020, Magorrian 2022), and 0.4 too large from MoSe₂ into PbI₂ (Xiao 2020). From WS₂ into GaS it is 0.97 eV, against 0.58 for stoichiometric GaS and 0.92 for a sulphur-poor film (Lu 2021). The least change below is a guess from those misses. No binding energy was checked.", "properties": {"barrier for electrons": {"bar": "unchecked", "least_change_taken_as_resolved": "0.6 eV"}}, "failed": {"barrier for holes": "an error in a change of 1.12 eV, against a bar of 0.35 and 1.07 for predicting no change, mostly through three doubtful measurements among nine"}}, "caution": "Some of these results are doubtful; see the notes after them.", "first": {"name": "SnSe2", "formula": "SnSe2", "structure_type": "octahedra, like CdI₂", "edges_against_the_facing_vacuum_eV": {"r2SCAN": {"valence": -6.34, "conduction": -5.214}, "HSE06": {"valence": -6.574, "conduction": -5.08}, "HSE06_with_spin_orbit_shift": {"valence": -6.52, "conduction": -5.068}}, "edges_in_this_cell's_zone": ["Γ", "M"], "gap_eV": 1.452, "least_direct_gap_eV": 1.83, "vacuum_rise_from_far_to_facing_side_eV": -0.0, "before_relaxing": {"symbols": ["Se", "Sn", "Se"], "cell": [[3.7037, 0.0, 0.0], [-1.85185, 3.207498, 0.0], [0.0, 0.0, 16.922763]], "positions": [[-0.0, 2.138332, 7.0], [0.0, 0.0, 8.461381], [1.85185, 1.069166, 9.922763]]}, "relaxed": {"symbols": ["Se", "Sn", "Se"], "cell": [[3.819432, 0.0, 0.0], [-1.909716, 3.307725, 0.0], [0.0, 0.0, 17.158352]], "positions": [[-0.0, 2.20515, 7.0], [-0.0, 0.0, 8.579176], [1.909716, 1.102575, 10.158352]]}}, "second": {"name": "In2Se3-tet", "formula": "In2Se3", "structure_type": "the polar α form, whose octahedral In is nearer the other sheet for oct, and whose tetrahedral In for tet", "edges_against_the_facing_vacuum_eV": {"r2SCAN": {"valence": -5.31, "conduction": -4.104}, "HSE06": {"valence": -5.556, "conduction": -3.999}, "HSE06_with_spin_orbit_shift": {"valence": -5.501, "conduction": -3.997}}, "edges_in_this_cell's_zone": ["Γ", "Γ"], "gap_eV": 1.504, "least_direct_gap_eV": 1.504, "vacuum_rise_from_far_to_facing_side_eV": -1.433, "before_relaxing": {"symbols": ["Se", "In", "Se", "In", "Se"], "cell": [[4.0348, 0.0, 0.0], [-2.0174, 3.494239, 0.0], [0.0, 0.0, 20.217328]], "positions": [[0.0, 0.0, 7.0], [0.0, 2.329493, 8.199109], [0.0, 2.329493, 10.819109], [2.0174, 1.164746, 12.018218], [0.0, 0.0, 13.217328]]}, "relaxed": {"symbols": ["Se", "In", "Se", "In", "Se"], "cell": [[4.032916, 0.0, 0.0], [-2.016458, 3.492607, 0.0], [0.0, 0.0, 20.744168]], "positions": [[0.0, 0.0, 7.0], [-0.0, 2.328405, 8.237844], [-0.0, 2.328405, 10.748834], [2.016458, 1.164202, 12.42927], [0.0, 0.0, 13.744168]]}}, "alignment": "type II, with electrons in SnSe₂ and holes in In₂Se₃-tet, 0.50 eV apart", "barriers_from_first_into_second_eV": {"electron": 1.008, "hole": -0.956}, "stack": {"principal_strains": [[0.0073, 0.0073], [-0.0071, -0.0071]], "spacing_A": 3.483, "rigid_binding_meV_per_A2": 12.02, "rise_of_second_sheet_by_the_dipole_eV": -0.063, "before_relaxing": {"symbols": ["Se", "Sn", "Se", "Se", "Sn", "Se", "Se", "Sn", "Se", "Se", "Sn", "Se", "Se", "Sn", "Se", "Se", "Sn", "Se", "Se", "Sn", "Se", "Se", "Sn", "Se", "Se", "Sn", "Se", "Se", "Sn", "Se", "Se", "Sn", "Se", "Se", "Sn", "Se", "Se", "Sn", "Se", "Se", "In", "Se", "In", "Se", "Se", "In", "Se", "In", "Se", "Se", "In", "Se", "In", "Se", "Se", "In", "Se", "In", "Se", "Se", "In", "Se", "In", "Se", "Se", "In", "Se", "In", "Se", "Se", "In", "Se", "In", "Se", "Se", "In", "Se", "In", "Se", "Se", "In", "Se", "In", "Se", "Se", "In", "Se", "In", "Se", "Se", "In", "Se", "In", "Se", "Se", "In", "Se", "In", "Se"], "cell": [[13.871152, 0.0, 0.0], [-6.935575, 12.012769, 0.0], [0.0, 0.0, 27.17852]], "positions": [[3.734542, 8.932572, 7.0], [3.201036, 11.08871, 8.579176], [1.600518, 9.548611, 10.158352], [6.402071, 6.160394, 7.0], [5.868565, 8.316532, 8.579176], [4.268047, 6.776434, 10.158352], [9.0696, 3.388217, 7.0], [8.536094, 5.544355, 8.579176], [6.935576, 4.004256, 10.158352], [11.737129, 0.616039, 7.0], [11.203623, 2.772177, 8.579176], [9.603105, 1.232079, 10.158352], [1e-06, 8.008513, 7.0], [-0.533505, 10.164651, 8.579176], [-2.134023, 8.624552, 10.158352], [2.66753, 5.236335, 7.0], [2.134024, 7.392473, 8.579176], [0.533506, 5.852375, 10.158352], [5.335059, 2.464158, 7.0], [4.801553, 4.620296, 8.579176], [3.201035, 3.080197, 10.158352], [1.067013, 11.704749, 7.0], [7.469082, 1.848118, 8.579176], [5.868564, 0.30802, 10.158352], [-3.73454, 7.084454, 7.0], [-4.268046, 9.240592, 8.579176], [8.002588, 7.700493, 10.158352], [-1.067011, 4.312276, 7.0], [-1.600517, 6.468414, 8.579176], [10.670117, 4.928316, 10.158352], [1.600518, 1.540099, 7.0], [1.067012, 3.696237, 8.579176], [-0.533506, 2.156138, 10.158352], [-2.667528, 10.78069, 7.0], [3.734541, 0.924059, 8.579176], [-4.801551, 11.39673, 10.158352], [7.469083, 9.856631, 7.0], [0.0, 0.0, 8.579176], [5.335059, 10.47267, 10.158352], [3.777789, 10.180641, 13.434352], [4.933718, 8.178512, 14.672196], [4.933718, 8.178512, 17.183186], [2.621859, 8.178513, 18.863622], [3.777789, 10.180641, 20.17852], [7.245577, 8.178513, 13.434352], [8.401506, 6.176384, 14.672196], [8.401506, 6.176384, 17.183186], [6.089647, 6.176385, 18.863622], [7.245577, 8.178513, 20.17852], [-3.157787, 10.180641, 13.434352], [-2.001858, 8.178512, 14.672196], [-2.001858, 8.178512, 17.183186], [-4.313717, 8.178513, 18.863622], [-3.157787, 10.180641, 20.17852], [0.310001, 8.178513, 13.434352], [1.46593, 6.176384, 14.672196], [1.46593, 6.176384, 17.183186], [-0.845929, 6.176385, 18.863622], [0.310001, 8.178513, 20.17852], [3.777789, 6.176385, 13.434352], [4.933718, 4.174256, 14.672196], [4.933718, 4.174256, 17.183186], [2.621859, 4.174257, 18.863622], [3.777789, 6.176385, 20.17852], [7.245576, 4.174256, 13.434352], [8.401506, 2.172128, 14.672196], [8.401506, 2.172128, 17.183186], [6.089647, 2.172128, 18.863622], [7.245576, 4.174256, 20.17852], [10.713364, 2.172128, 13.434352], [11.869293, 0.17, 14.672196], [11.869293, 0.17, 17.183186], [9.557434, 0.17, 18.863622], [10.713364, 2.172128, 20.17852], [-3.157787, 6.176385, 13.434352], [-2.001858, 4.174256, 14.672196], [-2.001858, 4.174256, 17.183186], [9.557435, 4.174257, 18.863622], [-3.157787, 6.176385, 20.17852], [0.31, 4.174256, 13.434352], [1.46593, 2.172128, 14.672196], [1.46593, 2.172128, 17.183186], [-0.845929, 2.172128, 18.863622], [0.31, 4.174256, 20.17852], [3.777788, 2.172128, 13.434352], [4.933717, 0.17, 14.672196], [4.933717, 0.17, 17.183186], [2.621858, 0.17, 18.863622], [3.777788, 2.172128, 20.17852], [7.245576, 0.17, 13.434352], [1.46593, 10.180641, 14.672196], [1.46593, 10.180641, 17.183186], [-0.845928, 10.180641, 18.863622], [7.245576, 0.17, 20.17852], [0.31, 0.17, 13.434352], [-5.469645, 10.180641, 14.672196], [-5.469645, 10.180641, 17.183186], [6.089647, 10.180641, 18.863622], [0.31, 0.17, 20.17852]]}, "relaxed": {"symbols": ["Se", "Sn", "Se", "Se", "Sn", "Se", "Se", "Sn", "Se", "Se", "Sn", "Se", "Se", "Sn", "Se", "Se", "Sn", "Se", "Se", "Sn", "Se", "Se", "Sn", "Se", "Se", "Sn", "Se", "Se", "Sn", "Se", "Se", "Sn", "Se", "Se", "Sn", "Se", "Se", "Sn", "Se", "Se", "In", "Se", "In", "Se", "Se", "In", "Se", "In", "Se", "Se", "In", "Se", "In", "Se", "Se", "In", "Se", "In", "Se", "Se", "In", "Se", "In", "Se", "Se", "In", "Se", "In", "Se", "Se", "In", "Se", "In", "Se", "Se", "In", "Se", "In", "Se", "Se", "In", "Se", "In", "Se", "Se", "In", "Se", "In", "Se", "Se", "In", "Se", "In", "Se", "Se", "In", "Se", "In", "Se"], "cell": [[13.871152, 0.0, 0.0], [-6.935575, 12.012769, 0.0], [0.0, 0.0, 27.40095]], "positions": [[3.731428, 8.935912, 7.004997], [3.200216, 11.08799, 8.576101], [1.603122, 9.553188, 10.153592], [6.402571, 6.161195, 7.0], [5.867537, 8.317652, 8.56916], [4.279077, 6.788972, 10.134602], [9.069691, 3.38747, 7.003176], [8.536253, 5.546048, 8.565703], [6.927352, 4.000493, 10.128573], [11.735748, 0.617162, 7.008495], [11.203841, 2.772322, 8.57561], [9.593726, 1.225678, 10.148068], [-7.3e-05, 8.010351, 7.005425], [-0.534294, 10.164053, 8.57517], [-2.131668, 8.620358, 10.153737], [2.66654, 5.239328, 7.004277], [2.132203, 7.393724, 8.572336], [0.535328, 5.85828, 10.151716], [5.332718, 2.461599, 7.001966], [4.800441, 4.619439, 8.564584], [3.192894, 3.093498, 10.141008], [1.063597, 11.703455, 7.00615], [7.469797, 1.846642, 8.568683], [5.853753, 0.31018, 10.147093], [-3.7303, 7.084281, 7.004166], [-4.267259, 9.241701, 8.573761], [8.015365, 7.691231, 10.137061], [-1.064561, 4.314044, 7.007768], [-1.60043, 6.469641, 8.574656], [10.670207, 4.913223, 10.144377], [1.600914, 1.53816, 7.007668], [1.066125, 3.696275, 8.575421], [-0.533742, 2.156241, 10.1545], [-2.667829, 10.7775, 7.0062], [3.734844, 0.922591, 8.573538], [-4.802638, 11.394977, 10.152774], [7.468892, 9.855647, 7.005877], [4e-05, -0.000124, 8.575825], [5.342601, 10.476002, 10.150606], [3.7729, 10.179247, 13.623487], [4.932533, 8.180144, 14.88388], [4.931148, 8.178585, 17.390831], [2.621484, 8.178834, 19.072125], [3.778182, 10.180841, 20.40044], [7.237191, 8.182387, 13.636979], [8.405265, 6.180072, 14.885993], [8.401191, 6.178209, 17.392038], [6.089369, 6.176392, 19.072826], [7.245602, 8.178549, 20.400416], [-3.157205, 10.181784, 13.621346], [-1.999849, 8.180775, 14.881356], [-2.002264, 8.179566, 17.389592], [-4.313687, 8.178448, 19.072176], [-3.157961, 10.180457, 20.400774], [0.308245, 8.176706, 13.620669], [1.462468, 6.175414, 14.882329], [1.463716, 6.176023, 17.390037], [-0.845854, 6.176926, 19.072012], [0.310445, 8.178284, 20.40095], [3.772632, 6.168698, 13.639987], [4.9334, 4.171853, 14.886511], [4.932977, 4.173129, 17.392302], [2.621777, 4.174586, 19.072358], [3.778077, 6.176091, 20.400609], [7.251066, 4.177195, 13.649386], [8.407193, 2.169048, 14.884228], [8.402111, 2.17164, 17.390894], [6.089235, 2.171956, 19.072634], [7.246006, 4.174037, 20.400406], [10.718062, 2.176999, 13.624423], [11.871703, 0.169872, 14.878995], [11.868322, 0.169848, 17.387889], [9.556746, 0.169989, 19.072388], [10.714013, 2.171954, 20.40015], [-3.157806, 6.184884, 13.628911], [-2.000067, 4.17455, 14.880688], [-2.002197, 4.175302, 17.38894], [9.557264, 4.174463, 19.072512], [-3.157334, 6.17596, 20.400681], [0.310777, 4.171044, 13.622332], [1.465331, 2.170958, 14.879788], [1.46527, 2.171405, 17.388312], [-0.846158, 2.172251, 19.072543], [0.310485, 4.173584, 20.400339], [3.783796, 2.164556, 13.632557], [4.936729, 0.167968, 14.882097], [4.934224, 0.168817, 17.389834], [2.621845, 0.169813, 19.072326], [3.777824, 2.171712, 20.400477], [7.252726, 0.169433, 13.626342], [1.467601, 10.178799, 14.880917], [1.464691, 10.179907, 17.389318], [-0.846228, 10.180669, 19.071929], [7.245913, 0.169957, 20.400806], [0.308728, 0.169091, 13.619266], [-5.467285, 10.184233, 14.880877], [-5.470352, 10.181224, 17.389073], [6.089286, 10.180461, 19.072555], [0.310057, 0.169884, 20.400004]]}}, "notes_on_the_results": {"warnings": ["Whatever its alignment is said to be, the junction has next to no gap, by HSE06's or r²SCAN's edges or at the k-points of the strained stack. Electrons can then cross between the sheets, which the stack's coarse k-mesh counts badly, so the dipole, the barriers and the type of alignment are unreliable."]}, "run_times": ["r²SCAN+rVV10 relaxation of a free sheet in VASP, on 8×8 k-points, 2 runs (3 to 5 atoms): 211 to 721 s each on 16 vCPUs (AMD EPYC).", "r²SCAN and HSE06 bands of a free sheet in VASP, on 12×12 k-points, 2 runs (3 to 5 atoms): 139 to 525 s each on 16 vCPUs (Intel Xeon).", "r²SCAN bands of a free sheet with spin–orbit coupling in VASP, on 24×24 k-points, 2 runs (3 to 5 atoms): 206 to 746 s each on 16 vCPUs (AMD EPYC).", "r²SCAN+rVV10 search for the stack's spacing in VASP, on 2×2 k-points (99 atoms): 4,684 s on 60 vCPUs (Intel Xeon).", "r²SCAN+rVV10 relaxation of the stack in VASP, on 2×2 k-points (99 atoms): 3,383 s on 60 vCPUs (Intel Xeon).", "r²SCAN+rVV10 energy and dipole of the stack in VASP, on 2×2 k-points (99 atoms): 1,146 s on 60 vCPUs (Intel Xeon).", "r²SCAN+rVV10 energy and dipole of the stack's lower sheet in VASP, on 2×2 k-points (39 atoms): 583 s on 60 vCPUs (Intel Xeon).", "r²SCAN+rVV10 energy and dipole of the stack's upper sheet in VASP, on 2×2 k-points (60 atoms): 2,651 s on 60 vCPUs (Intel Xeon)."]}